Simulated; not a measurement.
{"formula": "ZnTe", "space_group": "P-3m1", "property": "relaxed structure and formation energy", "method": {"name": "r²SCAN+rVV10", "program": "dft", "known_error": "On layered crystals in our tests, it missed measured formation enthalpies by 0.08 eV per atom and volumes by 1.9% on average. Its competing phases and elements may have used any of our builds. Put on one zero, their energies agreed within 0.13 meV per atom in nine of ten, but about one magnetic run in fifty ended in another state."}, "notes": ["A learned potential took the relaxation's first steps, and DFT finished it. No distortion of lower symmetry was looked for, except any that an order of spins or orbitals brings, so the crystal may be unstable against one.", "The values with spin–orbit coupling rest on a further run, with no atom moved. All the others leave it out.", "The hull is built from a list of measured and predicted phases of these elements, in the same method. Most of those were relaxed by a learned potential and then loosely by DFT, which in a few left the potential's cell as it was.", "The formation energy is relative to hcp Zn and trigonal Te.", "The gap in r²SCAN+rVV10 is typically 20 to 30% too narrow, by our tests.", "With spin–orbit coupling a gap in r²SCAN+rVV10 is usually too narrow, so it needn't be nearer the real one than the gap without."], "structure": {"cell": {"a": 4.269, "c": 7.158}, "sites": [["Zn", "2d", "1/3", "2/3", 0.1275], ["Te", "2d", "1/3", "2/3", 0.7391]], "relaxed_in": "r²SCAN+rVV10", "before_relaxation": {"source": "a calculated one from the Alexandria database", "space_group": "P-3m1", "cell": {"a": 4.335, "c": 7.709}, "sites": [["Zn", "2d", "1/3", "2/3", 0.1206], ["Te", "2d", "1/3", "2/3", 0.7549]]}}, "values": {"formation_energy_eV_per_atom": -0.428, "energy_above_hull_meV_per_atom": 106, "cohesive_energy_eV_per_atom": 2.52, "band_gap_eV": 1.25, "gap_is_direct": true, "least_direct_gap_eV": 1.25, "density_g_per_cm3": 5.67, "volume_Å3_per_atom": 28.24, "magnetic_order": "none", "formation_energy_with_spin_orbit_eV_per_atom": -0.419, "band_gap_with_spin_orbit_eV": 0.97, "least_direct_gap_with_spin_orbit_eV": 0.97, "dimensions_of_bonding": 2, "is_polar": false, "nearest_neighbours_Å": {"Zn–Te": 2.64}, "neighbours": {"Zn": "4 Te (3 at 2.64 and 1 at 2.78 Å) and 3 Zn at 3.07 Å [ZnTe₄ tetrahedron]", "Te": "4 Zn (3 at 2.64 and 1 at 2.78 Å)"}, "lowest_mixture_of_other_formulas": [{"formula": "ZnTe2", "space_group": "Pa-3", "share_of_atoms": 0.75, "formation_energy_eV_per_atom": -0.228, "structure_is_by_analogy": true}, {"formula": "Zn", "share_of_atoms": 0.25}], "energy_above_that_mixture_meV_per_atom": -257}, "measured": ["Measured on ZnTe (F-43m): band gap 2.3 eV (300 K).", "Measured on ZnTe (cubic, F-43m): band gap 2.26 eV (300 K).", "Measured on ZnTe (F-43m): band gap 2.26 eV (bulk).", "Measured on ZnTe (cubic, F-43m): band gap 2.25 eV (300 K).", "Measured on ZnTe (cubic, F-43m): band gap 2.2 eV (298 K).", "Measured on ZnTe (sphalerite, F-43m): band gap 2.2 eV.", "Measured on ZnTe (F-43m): cohesive energy 2.4 eV per atom.", "Measured on ZnTe (F-43m): cohesive energy 107 kcal/mol, or 2.32 eV per atom.", "Measured on ZnTe (F-43m): cohesive energy 2.31 eV per atom (Born-Haber cycle).", "Measured on ZnTe (sphalerite type, F-43m): density 5.641 g/cm³ (298 K, X-ray diffraction).", "Measured on ZnTe (zincblende, F-43m): density 5.64 g/cm³.", "Measured on ZnTe (F-43m): density 5.636 g/cm³ (300 K).", "Measured on ZnTe (F-43m): formation enthalpy -28.1 kcal/mol, or -0.609 eV/atom (298 K).", "Measured on ZnTe (F-43m): formation enthalpy -28.5 kcal/mol (298 K).", "Measured on ZnTe (F-43m): volume 28.22 Å³/atom (diffraction)."], "notes_on_the_results": {"notes": ["Through its 4 Te, Zn shares edges with 3 Zn, and corners with 6 Zn (Zn–Te–Zn 108°).", "The strongest bonds, judged by their lengths, form layers, and the shortest contact between those is Te–Te at 4.22 Å.", "The crystal lies 106 meV per atom above another structure of this formula, a measured one (COD 1540181) in space group F-43m. That structure has a formation energy of −0.534 eV per atom and 28.1 Å³ per atom, and is listed with 2 atoms in its primitive cell. On its own mesh of k-points, that structure's gap is 1.9 eV in r²SCAN+rVV10.", "No moments survive from a start with parallel spins.", "The band gap is direct, at Γ."]}, "run_times": {"relaxation_and_ground_state": ["The learned potential PET-MAD, first guess at the structure, which DFT may not use (4 atoms): 11 s on 4 vCPUs (AMD EPYC).", "r²SCAN+rVV10 single point, 2 runs (4 atoms): 5 s (75 k-points) and 8 s (108 k-points, spin-polarised) on 4 vCPUs (AMD EPYC).", "r²SCAN+rVV10 relaxation, 2 runs (4 atoms): 11 s (108 k-points, 7 steps) and 12 s (450 k-points, 4 steps) on 4 vCPUs (AMD EPYC).", "r²SCAN+rVV10 single point with band energies, 2 runs (4 atoms, 108 k-points): 5 s (bands at 3 k-points) and 7 s (bands at 69 k-points) on 4 vCPUs (AMD EPYC).", "r²SCAN+rVV10+SOC single point with band energies (4 atoms, 75 k-points, bands at 6 k-points): 7 s on 4 vCPUs (AMD EPYC).", "r²SCAN+rVV10+SOC single point with band energies (4 atoms, 75 k-points, with a search for the band edges over many further k-points): 5 s on 16 vCPUs (AMD EPYC).", "Together these used 5.7 vCPU-minutes."]}}